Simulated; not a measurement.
{"formula": "KLiU2S4", "space_group": "Cmcm", "property": "effective masses", "method": {"name": "r²SCAN without spin–orbit coupling or phonons, as the bare bands' conductivity masses, averaged over each edge's carriers at 300 K", "program": "The DFT code and BoltzTraP2 26.3.1", "known_error": "Our tests don't cover masses that fail their checks, or that are from a gap under 0.1 eV."}, "notes": ["Carrier masses, by BoltzTraP2 on the DFT code's bands in r²SCAN without spin–orbit coupling, whose gap is 0.06 eV. They are averaged over the carriers in all of a band edge's valleys at 300 K, with one relaxation time. Below, k is in the reciprocal axes of the conventional cell. The figures in these notes are only a guide, and aren't given as values.", "Values are capped at 50 mₑ. A heavier mass is only rough, and the interpolation's noise can make it far too light.", "In reality an actinide's 5f bands are much changed by spin–orbit coupling and by correlation, which are left out, so the figures for any edge that is made of them are only a rough guide.", "The remaining notes are on the crystal's structure and ground state.", "A partly filled 5f shell has several states in r²SCAN, and a calculation can end in one that is up to 0.1 eV per atom above the lowest, with another gap and another ranking of the magnetic orders.", "The ground state's moments on uranium are the spins alone, without the orbital moments that spin–orbit coupling brings. The real moments on uranium, and their order, may be quite different, or they may vanish.", "r²SCAN puts the filled 5f levels of uranium too high and the empty ones too low, so the real gap may be much wider than r²SCAN's.", "r²SCAN can choose the wrong magnetic order, or give one to a crystal that really has none."], "caution": "Some of these results are doubtful; see the notes after them.", "values": {"electron_mass_mₑ": null, "hole_mass_mₑ": null}, "structure": {"cell": {"a": 4.071, "b": 13.721, "c": 14.134}, "sites": [["K", "4c", 0, 0.1075, 0.25], ["Li", "4c", 0, 0.8345, 0.25], ["U", "8f", 0, 0.3686, 0.0594], ["S", "4a", 0, 0, 0], ["S", "4c", 0, 0.4266, 0.25], ["S", "8f", 0, 0.2621, 0.61]], "relaxed_in": "r²SCAN", "starting_structure": "a calculated one from the Alexandria database"}, "ground_state": {"method": "r²SCAN", "program": "dft", "energy_above_hull_meV_per_atom": 9, "magnetic_order": "ferromagnetic", "kind_of_order_is_decided_in_this_method": false}, "notes_on_the_results": {"notes": ["Electrons, whose edge lies at the zone-boundary point k = (0, 1, 0): 0.48 mₑ along a, 0.92 along b and 2.51 along c, with a harmonic mean of 0.84. Their density-of-states mass, that of one band with both spins which would hold as many carriers as all their valleys do, is 0.63 mₑ. At the edge's own wavevector, the next band of its spin lies 0.16 eV higher. Among the states within 0.1 eV of the edge, that vertical distance falls to zero. The other spin's edge lies about 0.24 eV higher.", "Holes, whose edge lies at Γ: 3.22 mₑ along b, 3.89 along a and 82 along c, with a harmonic mean of 5.17. Their density-of-states mass, that of one band with both spins which would hold as many carriers as all their valleys do, is 4.72 mₑ. At the edge's own wavevector, the next band of its spin lies 0.02 eV lower. Among the states within 0.1 eV of the edge, that vertical distance falls to zero. The other spin's edge lies about 2.74 eV lower.", "With a gap under 0.1 eV the masses are unsure, since a slight error in the levels could close it, or change a light mass greatly.", "The remaining notes are on the crystal's structure and ground state.", "The magnetic order is undecided, since the lowest states are too close to rank with confidence."]}, "run_times": {"this_property": ["r²SCAN single point with band energies, 5 runs (16 atoms, 240 k-points, spin-polarised): from 3.0 min (bands at 40 k-points) to 4.6 min (bands at 320 k-points) on 16 vCPUs (Intel Xeon), summing to 18 min.", "BoltzTraP2, band interpolation and Boltzmann transport (16 atoms, 12 bands, 268 irreducible k-points): 5 s on 4 vCPUs (AMD EPYC).", "Together these used 4.8 vCPU-hours."]}}